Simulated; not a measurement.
{"formula": "AcAu3Sc4O12", "space_group": "Im-3", "property": "refractive index and optical absorption", "method": {"name": "r²SCAN by independent particles, moved to HSE06's gap, without excitons, local fields, phonons or spin–orbit coupling", "program": "dft", "known_error": "In our tests on 54 crystals with direct gaps over 1.2 eV, it missed the refractive index measured below the gap by 3% on average, while Abbe numbers were about a quarter too high, and absorption near the edge was often only half the measured."}, "notes": ["If p, d or f levels of Au form a band edge, spin–orbit coupling mixes them, which can brighten a weak or forbidden transition, though not one that parity forbids.", "If this gap lies between the filled and the empty d levels of Au, excitations within that shell can absorb light far below it.", "The onsets share the error of HSE06's gap. In our one test on a compound with trivalent Cu, Ag or Au, the mixed-valent AgO, HSE06's gap was a few tenths of an eV narrower than the measured one, though it often overstates other metals' gaps between d levels.", "Coordinates of k are in the reciprocal axes of the conventional cell.", "The remaining notes are on the crystal's structure and ground state.", "In our tests on compounds of Rh, Ir, Pd, Pt or Au with oxygen or a halogen, the gap in r²SCAN was typically 30 to 50% narrower than HSE06's, which may itself be too wide."], "structure": {"cell": {"a": 7.885}, "sites": [["Au", "6b", 0, 0.5, 0.5], ["Sc", "8c", 0.25, 0.25, 0.25], ["Ac", "2a", 0, 0, 0], ["O", "24g", 0, 0.1668, 0.3042]], "relaxed_in": "r²SCAN", "starting_structure": "a calculated one from the Alexandria database"}, "values": {"refractive_index_at_long_wavelengths": 2.26, "electronic_permittivity": 5.11, "refractive_index_at_589_nm": 2.34, "abbe_number": 21, "onset_of_direct_absorption_at_1_per_μm_eV": 3.54, "onset_above_band_gap_eV": 0.19, "onset_of_direct_absorption_at_10_per_μm_eV": 3.89, "direct_absorption_at_589_nm_per_μm": 0, "efficiency_of_an_ideal_solar_cell_0.5_μm_thick_by_direct_absorption_percent": 1.0}, "ground_state": {"method": "r²SCAN", "program": "dft", "energy_above_hull_meV_per_atom": 0, "magnetic_order": "none"}, "notes_on_the_results": {"notes": ["Every transition is moved up by 1.26 eV, which makes the least direct gap 3.52 eV, as in HSE06. The band gap in HSE06 is 3.35 eV, and without phonons nothing is absorbed between the two.", "The transition across r²SCAN's least direct gap, at a point near k = (0.33, 0, 0), is weak: its Kane energy 2|p|²/m is 0.16 eV, as a mean over polarisations. That is summed over the 2 transitions within about 0.03 eV of the lowest. The first transition at that point whose mean Kane energy is 1 eV or more lies 1.93 eV higher.", "Up to 11 eV, the mean ε₂, smoothed by 0.1 eV, has peaks of 3.0 at 4.9 eV, 7.0 at 6.1 eV, 6.2 at 7.1 eV and 5.2 at 9.6 eV.", "In hindsight, the test on AgO probably shows no error of HSE06's."]}, "run_times": {"this_property": ["HSE06 single point with band energies (20 atoms, 32 k-points, bands at 2 k-points): 24 s on 32 vCPUs (Intel Xeon).", "r²SCAN single point with independent-particle optics, 2 runs (20 atoms, 4×4×4 k-mesh): 26 s (1 k-point for the optics, 60 empty bands) and 4.2 min (88 empty bands, k·p interpolation between the k-points) on 4 vCPUs (Intel Xeon).", "Together these used 31 vCPU-minutes."]}}